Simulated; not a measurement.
{"formula": "Mo5As4", "space_group": "I4/m", "property": "barrier to an atom's migration", "of": {"atom": "Mo", "mechanism": "interstitial", "path": "the easiest"}, "method": {"name": "r²SCAN in a supercell, on paths from nudged elastic bands in the learned potential PET-MAD", "program": "The DFT code, with UPET 0.3.1 and ASE 3.30 for the paths", "known_error": ""}, "notes": ["The barrier is the least energy, above the lowest form of one isolated interstitial, at which the hops that were found join into an endless path. The energy to make the interstitial, its binding to other defects, and zero-point motion are left out.", "The supercell has 45 atoms and repeats every 9.6 Å, with the crystal's lattice held. The interstitial is neutral, since the crystal is a metal.", "The potential's own figures, the hops' lengths and the size corrections come from structures that the learned potential PET-MAD relaxed and DFT didn't. The potential was trained on r²SCAN.", "Each energy has its own size correction, for the strain between the defect and its periodic copies, which the potential finds in a cell of 270 atoms.", "The search follows a limited number of forms and hops, and can miss a lower path.", "Fixed settings of the search for hops, unless a run says otherwise: BFGS relaxes the defect's forms to 0.015 eV/Å or for 150 steps, whichever comes first. Each hop is first relaxed halfway along, in up to 5 of the roomiest ways past the atoms in between. Only hops that may bear on a barrier, and a few more, get a band, by one of those ways. Another way gets one only if its middle lies below that band's top, so a lower way can be missed. A band starts with 5 to 9 images between its ends, and has springs of 1 eV/Å² and the improved tangent. FIRE moves it to 0.3 eV/Å or for 25 steps, and then, with its top image climbing and looser limits for the others, to 0.04 eV/Å or for 80 steps. A band that passes a resting place is split there. A top image that hasn't settled is then moved on its own, by BFGS. A hop is given up if its ends relax to other places, if over 0.12 eV/Å is left on its top image, or if an atom jumps over 2.2 Å between images. In a larger cell BFGS relaxes each form and saddle to 0.01 eV/Å or for 110 steps, with a saddle kept from moving along its unstable mode, or along its band if none is found. It counts as lost there if its fastest atom's distance to one of its 4 nearest neighbours changes by over 0.3 Å. Any band still running 120 minutes into the search is stopped, and so is any relaxation at 180 minutes.", "Fixed settings of the denser bands in PET-MAD: up to 12 hops that still have no saddle, and may decide the easiest path or the barrier that was asked for, get such bands from two starts, and keep the lower. Those have 7 to 35 images between their ends, whatever number the run has set, and springs of 5 eV/Å². FIRE moves them whole for up to 250 steps, and only then do their top images climb, by BFGS. They are given up 220 minutes into the search, and in this potential the search's other two limits on time are 180 minutes longer than usual.", "Fixed settings of DFT's correction of a hop: it takes up to 10 quasi-Newton steps, which start from the potential's force constants and move no atom over 0.2 Å. They end once the next is predicted to change the energy by under 0.02 eV, or 0.06 after the last that is allowed, and that change is added. A saddle whose first forces reach 0.15 eV/Å (rms) is also tested by a step off it, if any step is left."], "caution": "The crystal's structure or ground state is in some doubt; see the notes after the results.", "values": {"barrier_eV": 0.72, "path_crosses_the_crystal": "along c", "hops_calculated_in_DFT": [{"between": "two like interstitial sites", "length_Å": 1.65, "direction": "along c", "saddle_above_the_lowest_form_eV": 0.72}], "neighbours_of_the_moving_atom": {"at_the_limiting_saddle": "4 As at 2.44 Å and 4 Mo at 3.22 Å", "nearest_other_atom_there": "As at 3.27 Å", "nearest_As_there_had_they_not_moved": "2.30 Å"}, "size_correction_in_the_barrier_eV": 0.07, "by_the_learned_potential_alone": {"barrier_eV": 0.65, "energies_along_the_limiting_hop_without_size_correction_eV": [0.0, 0.19, 0.48, 0.58, 0.41, 0.16, 0.02], "limiting_hop_bows_by_Å": 0.0}}, "structure": {"cell": {"a": 9.619, "c": 3.296}, "sites": [["Mo", "2a", 0, 0, 0], ["Mo", "8h", 0.2989, 0.38, 0], ["As", "8h", 0.0579, 0.2847, 0]], "relaxed_in": "r²SCAN", "starting_structure": "a calculated one from the Materials Project"}, "ground_state": {"method": "r²SCAN", "program": "dft", "energy_above_hull_meV_per_atom": 0, "magnetic_order": "none"}, "notes_on_the_results": {"notes": ["As the potential relaxes it, without DFT, the interstitial is at (0.00, 0.50, 0.50), with 6 As at 2.42 to 2.65 Å and 6 Mo at 3.19 to 3.47 Å.", "On the potential's interstitial and saddle, r²SCAN found forces of 0.16 eV/Å (rms). Relaxing them in r²SCAN moved atoms by up to 0.05 Å. That took 1 step for the interstitial and 1 step for the saddle.", "Of 14 candidate hops, the potential has a finished band for 6. With no correction for the cell's size, it has the limiting hop's top at 0.58 eV. The lowest hops that this calculation left to the potential are one in which 2 atoms move together, by 4.45 and 3.09 Å, with its top at 3.87 eV; one in which 2 atoms move together, by 4.13 and 3.09 Å, at 3.97 eV; one in which 2 atoms move together, by 4.13 and 3.51 Å, at 3.97 eV. Those with no finished band include one in which 2 atoms move, by 5.28 and 3.51 Å, whose roughly relaxed middle lies at 3.06 eV.", "Joining hops into one network in all three directions takes 3.77 eV, by a calculation that rests partly on structures which only the potential PET-OMat relaxed.", "In the supercell the potential has 0.58 eV for the saddle that limits its own easiest path, and on the same structures, with no atom moved, a second potential, PET-OMat, has 0.45 eV.", "The remaining notes are on the crystal's structure and ground state.", "Learned potentials relaxed some other structures of this formula and put them higher, and DFT didn't calculate them, so one may still be lower."]}, "run_times": {"this_property": ["The learned potential PET-MAD, relaxations and nudged elastic bands for an interstitial's hops, then single points of the smaller cell in PET-OMat (46 atoms, at least 6 paths, minima and saddles relaxed again with 271 atoms): 30 min on 16 vCPUs (Intel Xeon).", "The learned potential PET-MAD, finite-difference Hessian to precondition DFT's steps, 2 runs (46 atoms): 40 to 42 s each on 4 vCPUs (AMD EPYC).", "r²SCAN single point, 5 runs (46 atoms, 75 k-points): 37 to 85 s each on 16 vCPUs (AMD EPYC), summing to 4.5 min.", "Together these used 9.4 vCPU-hours."]}}